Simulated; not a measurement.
{"formula": "Ca3Ga4Si2", "space_group": "C2/m", "property": "electric field gradients and quadrupole couplings", "method": {"name": "r²SCAN", "program": "dft", "known_error": "In our tests on 74 crystals, 83 quadrupole couplings of various elements lay typically 10% from the measured ones, and within 25% four times in five, though small ones can be far off."}, "notes": ["The gradients are for atoms at rest. Vzz is the tensor's principal value of largest size. A coupling is the size of eQVzz/h, for the isotope's tabulated quadrupole moment Q (Stone, IAEA, INDC(NDS)-0833, 2021). A site's number counts its element's sites in the structure's order."], "caution": "Some of these results are doubtful; see the notes after them.", "values": {"sites": {"Ca1": {"Vzz_1e21_V_per_m2": 1.9, "asymmetry": 0.64, "isotope": "43Ca", "quadrupole_coupling_size_MHz": 1.88, "highest_NQR_line_MHz": 0.385}, "Ca2": {"Vzz_1e21_V_per_m2": 0.69, "asymmetry": 0.74, "isotope": "43Ca", "quadrupole_coupling_size_MHz": 0.684, "highest_NQR_line_MHz": 0.138}, "Ga1": {"Vzz_1e21_V_per_m2": 4.78, "asymmetry": 0.02, "Vzz_axis": "at 89° to its shortest bond (to Si)", "isotope": "69Ga", "quadrupole_coupling_size_MHz": 19.8, "highest_NQR_line_MHz": 9.88}, "Ga2": {"Vzz_1e21_V_per_m2": 3.52, "asymmetry": 0.75, "Vzz_axis": "along a", "isotope": "69Ga", "quadrupole_coupling_size_MHz": 14.5, "highest_NQR_line_MHz": 7.92}, "Si": {"Vzz_1e21_V_per_m2": 1.37, "asymmetry": 0.07}}}, "structure": {"cell": {"a": 11.235, "b": 4.14, "c": 8.939, "beta": 111.85}, "sites": [["Ca", "2a", 0, 0, 0], ["Ca", "4i", 0.3895, 0, 0.3119], ["Ga", "4i", 0.1305, 0, 0.4262], ["Ga", "4i", 0.2658, 0, 0.9407], ["Si", "4i", 0.3316, 0, 0.7085]], "relaxed_in": "r²SCAN", "starting_structure": "a calculated one from the Alexandria database"}, "ground_state": {"method": "r²SCAN", "program": "dft", "energy_above_hull_meV_per_atom": 108, "magnetic_order": "none"}, "notes_on_the_results": {"notes": ["By Löwdin's projections, Ga1's p orbital along the axis of Vzz holds 0.67 electrons, and the two across it 0.76 each on average; Ga2's p orbital along the axis of Vzz holds 0.84 electrons, and the two across it 0.84 each on average. These counts move charge from anions to cations, so they compare only between sites with like neighbours, and to about 0.03 electron. In our tests an imbalance of under 0.2 electron followed the gradient poorly.", "At Ca1, Ca2 and Si, a coarser mesh of k-points may change the gradient by up to a quarter, or by 0.04 × 10²¹ V/m² where it is small.", "The remaining notes are on the crystal's structure and ground state.", "The crystal lies 108 meV per atom above another structure of this formula, one from Alexandria in space group C2/m too but with its atoms arranged differently."]}, "run_times": {"this_property": ["r²SCAN single point with electric field gradients, 2 runs (9 atoms): 14 s (972 k-points) and 36 s (2,100 k-points) on 16 vCPUs (Intel Xeon).", "r²SCAN single point (9 atoms, 480 k-points): 13 s on 16 vCPUs (Intel Xeon).", "Together these used 17 vCPU-minutes."]}}